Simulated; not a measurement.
{"material": "amorphous Si₆₉Zr₁₅Y₉B₇ oxide", "family": "silicate glasses and oxynitrides", "design": {"base": "Si", "second": "B", "second_percent": 7, "third": "Y", "third_percent": 9, "fourth": "Zr", "fourth_percent": 15, "nitrogen": 0}, "nominal_atomic_percent": {"B": 2.4, "O": 65.75, "Si": 23.63, "Y": 3.08, "Zr": 5.14}, "method": "The learned potential PET-MAD-S 1.6 cooled 6 melts of about 102 atoms (starting temperature 4300 to 4500 K) at 120 K/ps, with its pressure corrected to DFT's, to 45% of their starting temperature, and then to 300 K in a few ps. r²SCAN+rVV10 then relaxed each glass's atoms and volume at 0 K. Springs kept the hot anions from pairing. So fast a quench leaves more disorder than a real glass has, and the composition may really crystallise or unmix. VASP then calculated the cells in r²SCAN+rVV10 at one k-point, without spin. A cell counts as relaxed if no force is over 0.15 eV/Å. A learned potential proposes how the ions follow a strain or a field, and directions in which it slides are pinned. That can leave one cell's modulus a fifth too high. The moduli are Voigt's averages, an upper bound. Neighbours are counted within 1.32 times the cation's usual distance to its three nearest anions, and their means are over the cations. The mean bond length averages each kind of bond's median. The formation energy is from the elements' crystals and molecules, whose runs had their own cutoff and k-meshes, with no correction. The electrons' responses are plain r²SCAN's. The spectrum is of independent electrons on a finer mesh, with the empty bands raised by HSE06's shift. Tauc's line is fitted where α is 30,000 to 200,000 per cm, and no gap is given where it ends well below the cells' lowest transitions. The index is at 633 nm, from ε∞ in a finite field, with that spectrum's dispersion.", "check_against_measurements": {"summary": "Against measurements on dense films and bulk glasses of oxides and oxynitrides, this method's mean error, and its root-mean-square error in a change, were: density 1% low and 5% (45 cases); Young's modulus 18% low and 21% (29 cases); index 1% high and 3% (34 cases); dielectric constant κ 3% low and 37% (76 cases); Tauc gap 13% low and 23% (31 cases, and 1 with no value). Over amorphous materials of all sorts, they were 1% high and 2% for 50 bond lengths, and 1% high and 13% for 53 coordination numbers. No formation energy or thermal conductivity was compared.", "properties": {"density": {"bar": "met", "least_change_taken_as_resolved": "12%"}, "Young's modulus": {"bar": "missed, with an error in a change of 21% (23% among films), against a bar of 11% and 64% for predicting no change", "least_change_taken_as_resolved": "26%"}, "refractive index": {"bar": "missed, with an error in a change of 4.1% among films, against a bar of 3.5% and 19% for predicting no change", "least_change_taken_as_resolved": "7%"}, "dielectric constant κ": {"bar": "missed, with an error in a change of 37% (45% among films), against a bar of 15% and 90% for predicting no change", "least_change_taken_as_resolved": "45%"}, "Tauc gap": {"bar": "missed, with an error in a change of 23%, against a bar of 9% and 39% for predicting no change", "least_change_taken_as_resolved": "26%"}, "mean bond length": {"bar": "missed, with an error in a change of 2.7% among films, against a bar of 2% and 22% for predicting no change", "least_change_taken_as_resolved": "4%"}, "mean coordination number": {"bar": "missed, with an error in a change of 13% (15% among films), against a bar of 10% and 69% for predicting no change", "least_change_taken_as_resolved": "17%"}}}, "density_g_per_cm3": {"mean": 2.955, "standard_error": 0.04, "cells": 6}, "youngs_modulus_gpa": {"mean": 70.794, "standard_error": 4.372, "cells": 6}, "refractive_index": {"mean": 1.628, "standard_error": 0.005, "cells": 4}, "static_dielectric_constant": {"mean": 6.428, "standard_error": 0.101, "cells": 4}, "tauc_gap_ev": {"mean": 6.075, "standard_error": 0.118, "cells": 4}, "mean_coordination": {"mean": 4.397, "standard_error": 0.038, "cells": 6}, "mean_bond_length_angstrom": {"mean": 1.795, "standard_error": 0.008, "cells": 6}, "formation_energy_ev_per_atom": {"mean": -3.093, "standard_error": 0.009, "cells": 6}, "reuss_lower_bound_on_youngs_modulus_gpa": 60.465, "neighbours": {"B": {"O": {"number": 3.067, "median_distance_angstrom": 1.373}}, "O": {"B": {"number": 0.115, "median_distance_angstrom": 1.373}, "Si": {"number": 1.439, "median_distance_angstrom": 1.622}, "Y": {"number": 0.297, "median_distance_angstrom": 2.365}, "Zr": {"number": 0.441, "median_distance_angstrom": 2.086}}, "Si": {"O": {"number": 4.007, "median_distance_angstrom": 1.622}}, "Y": {"O": {"number": 6.263, "median_distance_angstrom": 2.365}}, "Zr": {"O": {"number": 5.71, "median_distance_angstrom": 2.086}}}, "spectrum": {"note": "Near and below the gap it includes the defect states that so fast a quench leaves.", "photon_energy_ev": [5.1, 5.6, 6.1, 6.6, 7.1, 7.6, 8.1, 8.6, 9.1], "epsilon_2": [0.0, 0.003, 0.049, 0.184, 0.638, 1.124, 1.384, 1.488, 1.591]}, "notes_on_the_results": {"remarks": ["HSE06's highest filled and lowest empty levels at Γ, which may be a defect's, lie 5.89, 5.77, 5.27, 5.33 eV apart in the cells. It puts the six levels on each side of the gap 1.21 eV further apart, on average, than r²SCAN does.", "Tauc's line is fitted to the cells' mean r²SCAN spectrum of independent electrons, raised by that much, where α is 30,000 to 200,000 cm⁻¹. α first reaches 10,000 cm⁻¹ at 6.15 eV and 100,000 cm⁻¹ at 7.05 eV.", "The cells' own indices are 1.613, 1.631, 1.634, 1.634, and those cells' mean density is 2.985 g/cm³."]}, "run_times": ["melt and quench on the learned potential PET-MAD-S 1.6 (with VASP's single points, to correct its pressure), 6 runs (100 to 102 atoms): 5,758 to 8,012 s each on 4 vCPUs (AMD EPYC).", "r²SCAN+rVV10 relaxation in VASP, 6 runs (100 to 102 atoms): 337 to 1,349 s each on 16 vCPUs (AMD EPYC, Intel Xeon).", "r²SCAN response to a field in VASP, 4 runs (100 to 102 atoms): 1,146 to 2,161 s each on 16 vCPUs (AMD EPYC, Intel Xeon).", "r²SCAN+rVV10 force constants in VASP, 4 runs (100 to 102 atoms): 416 to 965 s each on 16 vCPUs (AMD EPYC, Intel Xeon).", "r²SCAN+rVV10 elastic constants in VASP, 6 runs (100 to 102 atoms): 692 to 1,207 s each on 16 vCPUs (AMD EPYC, Intel Xeon).", "HSE06 levels in VASP, 4 runs (100 to 102 atoms): 198 to 308 s each on 16 vCPUs (AMD EPYC, Intel Xeon).", "r²SCAN optical spectrum in VASP, 4 runs (100 to 102 atoms): 542 to 830 s each on 16 vCPUs (AMD EPYC, Intel Xeon).", "r²SCAN response to a field in VASP (again, by damped steps, as the Born charges had missed their sum rule), 2 runs (100 to 102 atoms): 1,642 to 3,893 s each on 16 vCPUs (AMD EPYC)."]}